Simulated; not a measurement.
{"formula": "Sr2HfNbO6", "space_group": "C2/m", "property": "orbital make-up of the electronic states", "method": {"name": "r²SCAN, with Löwdin's projections of the states", "program": "our DFT code", "known_error": "In our tests on 61 crystals, our DFT code and VASP agreed within 0.05 eV on a centre and 1 point on a share nine times in ten, but another choice of orbitals often changes a share by 10 to 60% of itself, and typically moves a centre by 0.1 eV, or by 0.3 for an early metal's d and 0.7 for a metal's p."}, "notes": ["Our DFT code projects the states on free atoms' orbitals, made orthogonal by Löwdin's method, and our own script averages over energy, so counts and shares are approximate.", "A shell's centre is the mean energy of the middle 80% of its filled states, over all its element's atoms, and its marks are the means around their 10% and 90% points. Its count includes its share of the bonds, so a formally empty shell has one too.", "What a shell has below the lowest energy that is counted, as in the 2s bands of N, O and F, is left out, so its count can be short.", "Energies are from the Fermi level, and states are counted down to −12 eV. A shell may have gaps between its marks, so its centre is a mean and needn't be a level. Weight in a distant band can pull a mark far out, and the centre too.", "Densities of states are of both spins, and are converged to about 5%, except beside narrow peaks and in dips. Those at the Fermi level are averaged over about 0.1 eV, so beside a steep edge they take in its tail.", "The rest of the states lies in shells that aren't named, such as most elements' outer s, or in no orbital, as between the atoms. Most metals' empty p shells aren't projected on, so their neighbours' counts and shares take in part of that weight.", "The empty d shell of Sr is projected on for the shares, and not for the counts.", "The d shell of Sr is wide enough to take in part of the neighbours' states, so its weight at the Fermi level can be too high.", "These states are calculated without spin–orbit coupling, which would split Hf 5d.", "The remaining notes are on the crystal's structure and ground state.", "Without a U, r²SCAN can turn an insulating oxide or halide with moments into a metal.", "r²SCAN can give a metal moments that are too large, or that the real one lacks, and can choose the wrong order."], "caution": "The crystal's structure or ground state is in some doubt; see the notes after the results.", "structure": {"cell": {"a": 9.924, "b": 5.744, "c": 5.778, "beta": 125.5}, "sites": [["Sr", "4i", 0.2493, 0, 0.7434], ["Hf", "2a", 0, 0, 0], ["Nb", "2d", 0, 0.5, 0.5], ["O", "4i", 0.2532, 0, 0.1901], ["O", "8j", 0.0338, 0.2523, 0.2864]], "relaxed_in": "r²SCAN", "starting_structure": "a calculated one from the Alexandria database"}, "values": {"filled_shells": {"Hf 5d": {"electrons_per_atom": 1.9, "centre_eV": -6.64, "lower_mark_eV": -8.0, "upper_mark_eV": -2.1}, "Nb 4d": {"electrons_per_atom": 2.8, "centre_eV": -5.94, "lower_mark_eV": -8.1, "upper_mark_eV": -0.2}, "O 2p": {"electrons_per_atom": 5.0, "centre_eV": -5.96, "lower_mark_eV": -7.8, "upper_mark_eV": -4.6}}, "states_at_the_fermi_level_per_eV_per_atom": 0.27, "mean_states_per_eV_per_atom_in_ranges_from_the_fermi_level": {"−1.5 to 0 eV": 0.067, "−0.3 to 0 eV": 0.27, "0 to 0.3 eV": 0.25, "0 to 1.5 eV": 0.33}, "shares_at_the_fermi_level_percent": {"Nb 4d": 65, "Hf 5d": 17, "O 2p": 12, "Sr 4d": 4, "the rest": 2}, "states_at_the_fermi_level_per_eV_per_atom_of_its_element": {"Sr 4d": 0.052, "Hf 5d": 0.46, "Nb 4d": 1.77, "O 2p": 0.053}}, "ground_state": {"method": "r²SCAN", "program": "our DFT code", "energy_above_hull_meV_per_atom": 43, "magnetic_order": "antiferromagnetic", "kind_of_order_is_decided_in_this_method": false}, "notes_on_the_results": {"notes": ["Within 1.5 eV of the Fermi level the density of states, per eV and atom and averaged over about 0.1 eV, is highest (0.57) at +0.60 eV. It stays above half of that from +0.33 to +1.23 eV. Unaveraged, it is under 0.002, as in a gap or a very light band, from about −4.13 to −0.58 eV.", "The remaining notes are on the crystal's structure and ground state.", "The magnetic order is undecided, since the runs disagree on how the lowest states rank."]}, "run_times": {"this_property": ["Our DFT code, r²SCAN single point with density of states, 2 runs (20 atoms, 196 k-points, 1,372-point k-mesh for the density of states, spin-polarised): 2.8 to 4.0 min each on 16 vCPUs.", "Of these, the runs added for the analysis of the shells (methods run: r²SCAN) used 63 vCPU-minutes.", "Of these, the runs added for the analysis of the Fermi level (methods run: r²SCAN) used 45 vCPU-minutes.", "A calculation may also rest on runs that weren't added for it."]}}